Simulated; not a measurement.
{"formula": "RbNa2LiH4", "space_group": "Cmcm", "property": "orbital make-up of the electronic states", "method": {"name": "r²SCAN, with Löwdin's projections of the states", "program": "our DFT code", "known_error": "In our tests on 61 crystals, our DFT code and VASP agreed within 0.05 eV on a centre and 1 point on a share nine times in ten, but another choice of orbitals often changes a share by 10 to 60% of itself, and typically moves a centre by 0.1 eV, or by 0.3 for an early metal's d and 0.7 for a metal's p."}, "notes": ["Our DFT code projects the states on free atoms' orbitals, made orthogonal by Löwdin's method, and our own script averages over energy, so counts and shares are approximate.", "A shell's centre is the mean energy of the middle 80% of its filled states, over all its element's atoms, and its marks are the means around their 10% and 90% points. Its count includes its share of the bonds, so a formally empty shell has one too.", "Energies are from the valence-band top, and states are counted down to −12 eV, or −17 for Rb 4p. A shell may have gaps between its marks, so its centre is a mean and needn't be a level. Weight in a distant band can pull a mark far out, and the centre too.", "The shares of the highest filled and the lowest empty state are means over any states that are degenerate with them. Those within 0.3 eV can differ, since a flatter band nearby can outweigh that state.", "These states are calculated without spin–orbit coupling, which would split Rb 4p.", "The remaining notes are on the crystal's structure and ground state.", "The gap in r²SCAN is typically 20 to 30% too narrow, by our tests."], "caution": "Some of these results are doubtful; see the notes after them.", "structure": {"cell": {"a": 3.516, "b": 12.096, "c": 11.718}, "sites": [["Rb", "4c", 0, 0.0987, 0.25], ["Na", "8f", 0, 0.3642, 0.0441], ["Li", "4c", 0, 0.8281, 0.25], ["H", "4a", 0, 0, 0], ["H", "4c", 0, 0.4014, 0.25], ["H", "8f", 0, 0.2559, 0.6188]], "relaxed_in": "r²SCAN", "starting_structure": "a calculated one from the Alexandria database"}, "values": {"filled_shells": {"Rb 4p": {"electrons_per_atom": 6.0, "centre_eV": -10.41, "lower_mark_eV": -10.8, "upper_mark_eV": -10.2}, "H 1s": {"electrons_per_atom": 1.6, "centre_eV": -0.93, "lower_mark_eV": -2.1, "upper_mark_eV": -0.3}}, "shares_within_0.3_eV_of_the_valence_band_top_percent": {"H 1s": 94, "the rest": 6}, "shares_within_0.3_eV_of_the_conduction_band_bottom_percent": {"H 1s": 4, "the rest": 96}, "shares_of_the_highest_filled_state_percent": {"H 1s": 97, "the rest": 3}, "shares_of_the_lowest_empty_state_percent": {"H 1s": 3, "the rest": 97}}, "ground_state": {"method": "r²SCAN", "program": "our DFT code", "energy_above_hull_meV_per_atom": 20, "magnetic_order": "none"}, "notes_on_the_results": {"notes": ["The highest energy at which Rb 4p holds most of the states is −9.97 eV, and the next band begins 6.65 eV above that.", "The rest of the states lies in shells that aren't named, such as most elements' outer s, or in no orbital, as between the atoms. At the conduction-band bottom it is so large that the named shells are a poor description. Most metals' empty p shells aren't projected on, so their neighbours' counts and shares take in part of that weight."]}, "run_times": {"this_property": ["Our DFT code, r²SCAN single point with density of states (16 atoms, 192 k-points, 1,280-point k-mesh for the density of states): 13 s on 16 vCPUs (Intel Xeon)."]}}